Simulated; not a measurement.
{"formula": "MnCoSi", "space_group": "Pnma", "property": "core-level shift in X-ray photoemission", "of": {"line": "Si 2p", "reference": "silicon, in space group 227"}, "method": {"name": "r²SCAN without spin–orbit coupling, with a core electron lifted to the Fermi level on one atom in a supercell of 48 atoms, and the valence electrons relaxed (ΔSCF). Our own script subtracts the reference crystal's result", "program": "VASP 6.6.1, with our DFT code and pydefect 0.10.1 for a charged supercell's images", "known_error": "Our only tests on magnets were ten lines of Fe, Co, Ni, NiO, Co₃Sn₂S₂, CuBi₂O₄ and VN (to which r²SCAN gives moments), of which divalent Cu's lay 1.5 eV below the measured one, and the others from 0.7 below to 0.4 above, while in ionic oxides without moments most lines were about 1 eV too high."}, "notes": ["The reference is counted from its valence band's top, so the shift is higher than it would be from its Fermi level, by up to its gap. The reference's hole is corrected for its periodic images, and that is subtracted with it.", "A positive shift is a higher binding energy than the reference's. The initial-state part is from the level's depth in the ground state, and the screening part is positive where the hole is screened less well than in the reference. Satellites, vibrations and surfaces are left out.", "The level's depth is from the crystal's own cell, and the screening part from two runs of the supercell with the same settings, with the hole and without. There the hole's atom is a species of its own, and the others may have softer PAW files.", "The reference was calculated at its measured structure.", "The remaining notes are on the crystal's structure and ground state.", "r²SCAN can give a metal moments that are too large, or that the real one lacks, and can choose the wrong order.", "r²SCAN's large moments on Mn made several metals' volumes over 5% too large in our tests."], "values": {"binding_energy_from_the_fermi_level_eV": 98.74, "binding_energy_shift_eV": -0.05, "initial_state_part_eV": 0.16, "screening_part_eV": -0.21, "counted_from": "the Fermi level", "reference_counted_from": "the valence band's top"}, "structure": {"cell": {"a": 5.764, "b": 3.705, "c": 6.743}, "sites": [["Mn", "4c", 0.0165, 0.25, 0.1872], ["Co", "4c", 0.1615, 0.25, 0.558], ["Si", "4c", 0.2757, 0.25, 0.8783]], "relaxed_in": "r²SCAN", "starting_structure": "a measured one from the Crystallography Open Database"}, "ground_state": {"method": "r²SCAN", "program": "our DFT code", "energy_above_hull_meV_per_atom": 0, "magnetic_order": "ferromagnetic"}, "notes_on_the_results": {"notes": ["The spins were started in the crystal's ferromagnetic order. The reference, silicon, is calculated with no moments allowed, so any shift includes what the moments themselves do."]}, "run_times": {"this_property": ["Our DFT code, r²SCAN DFPT permittivity and Born charges with their ground state (2 atoms, 9×9×9 k-mesh, 10×10×10 k-mesh for the field's response in a reduced basis): 9 s on 4 vCPUs (Intel Xeon).", "pydefect, image-charge correction: 2 s on 4 vCPUs (AMD EPYC).", "Its runs, timed or not, include those on its reference."]}}